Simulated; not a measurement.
{"formula": "Zr2TiPt", "space_group": "P4/mmm", "property": "Bader charges", "method": {"name": "r²SCAN, with Bader's analysis of the density", "program": "our DFT code", "known_error": "In our tests on over 100 crystals, our DFT code's and VASP's mean charges of an element differed by 0.01 e in the median, and by about 0.3 e at most, in perchlorates, where our DFT code's match a calculation with all the electrons."}, "notes": ["A Bader charge is not an oxidation state: in a salt it's usually smaller, and in an alloy it also counts how the atoms share the space.", "Our own script averages the atoms' charges, and gives any maximum of the density on a bond between two like atoms of a non-metal or metalloid to those atoms.", "Electrons between the atoms, as in an electride, count as an atom's unless the density has a maximum there.", "The values leave out spin–orbit coupling.", "The remaining notes are on the crystal's structure and ground state.", "r²SCAN can give a metal moments that are too large, or that the real one lacks, and can choose the wrong order."], "structure": {"cell": {"a": 3.411, "c": 6.657}, "sites": [["Zr", "2g", 0, 0, 0.2579], ["Ti", "1c", 0.5, 0.5, 0], ["Pt", "1d", 0.5, 0.5, 0.5]], "relaxed_in": "r²SCAN", "starting_structure": "a calculated one from the Alexandria database"}, "values": {"mean_charges_e": {"Zr": 0.89, "Ti": 0.22, "Pt": -2.0}, "mean_basin_volumes_Å3": {"Zr": 17.6, "Ti": 16.4, "Pt": 25.9}}, "ground_state": {"method": "r²SCAN", "program": "our DFT code", "energy_above_hull_meV_per_atom": 83, "magnetic_order": "antiferromagnetic"}, "run_times": {"this_property": ["Our DFT code, r²SCAN single point with Bader charges (8 atoms, 1,568 k-points, spin-polarised): 27 s on 16 vCPUs (Intel Xeon)."]}}